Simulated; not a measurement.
{"formula": "LaY2AlN", "space_group": "P4/mmm", "property": "optical response and colour of a metal", "method": {"name": "r²SCAN", "program": "dft", "known_error": "In our tests on 21 metals, its reflectance near 633 nm missed the measured one by 4 percentage points in the median, but by 19 to 28 in copper, TiN and AuAl₂, and in an earlier test by 38 in VN."}, "notes": ["The spectrum is that of independent particles, without local fields or spin–orbit coupling. The free electrons' damping isn't calculated, but taken as 0.1 eV. The transitions between bands are smeared by 0.1 eV, and their lifetimes, which would smooth peaks and dips, are left out.", "A reflectance is a flat surface's at normal incidence, and the colour is that of its mirror reflection in daylight. They and ε are means over polarisations. The film is free-standing and has that mean ε, and the sunlight is AM1.5G. The sphere is far smaller than the wavelength, and a value for a range is a mean over photon energy.", "r²SCAN misplaces the f levels of La, so the transitions from or to them are unreliable.", "The lowest plasmon is taken as the first energy at which ε₁ rises through zero with an ε₂ under 2, or under 5 if that zero is sharp. The strongest peak of energy loss can lie far higher. Over 8 eV ε₁ often grazes zero, so the plasmon can be many eV wide, and another zero could have counted. Its energy hasn't been tested against measurement."], "structure": {"cell": {"a": 4.816, "c": 5.044}, "sites": [["La", "1a", 0, 0, 0], ["Y", "2e", 0, 0.5, 0.5], ["Al", "1c", 0.5, 0.5, 0], ["N", "1b", 0, 0, 0.5]], "relaxed_in": "r²SCAN", "starting_structure": "a calculated one from the Alexandria database"}, "values": {"unscreened_plasma_energy_of_free_electrons_eV": 3.11, "least_unscreened_plasma_energy_over_polarisations_eV": 2.99, "polarisation_of_plasmon_and_onset": "none, as they are those of the mean ε", "lowest_plasmon_eV": 12.15, "interband_onset_eV": 0.34, "reflectance_percent": {"450 nm": 53, "550 nm": 52, "633 nm": 54, "650 nm": 57}, "permittivity_at_633_nm": {"ε1": -2.1, "ε2": 18}, "interband_ε2": {"0.5 eV": 3.0, "0.75 eV": 4.8, "1 eV": 9.1, "1.25 eV": 22, "1.5 eV": 30, "2 eV": 17, "3 eV": 8.6, "5 eV": 6.0}, "plasmonic_quality_−ε1/ε2_at_633_nm": 0.12, "colour_CIELAB": {"L*": 77, "a*": 0, "b*": 0, "C*": 0}, "sunlight_absorbed_by_an_opaque_piece_percent": 49, "daylight_through_a_10_nm_film_percent": 26, "width_of_hyperbolic_range_eV": 0.0, "absorption_of_a_small_sphere_in_water_um2_per_um3": {"400 to 700 nm": 19, "700 to 1350 nm": 3.3}, "mean_interband_ε2_from_800_to_2500_nm": 14}, "ground_state": {"method": "r²SCAN", "program": "dft", "energy_above_hull_meV_per_atom": 65, "magnetic_order": "none"}, "notes_on_the_results": {"notes": ["The free electrons' plasma energy is 3.11 eV (3.2 across c and 3.0 along c). The mean ε₁ first rises through zero at 0.62 eV, but with an ε₂ of 7.9 that is too damped to count as a plasmon. The lowest zero that is sharp, or has little loss, is the plasmon at 12.15 eV.", "Up to 8 eV, the mean ε₂ of the transitions between bands has a local peak of 34 at 1.6 eV. It first reaches 1 at 0.34 eV. A clear window, in which it stays under 1 just above the plasmon, is looked for only where the plasmon lies under 5 eV.", "At 633 nm, depending on the polarisation, it reflects 52% across c and 59% along c, a contrast of 8 points by the unrounded values.", "The absorption of a small sphere of it in water has no strong, clear peak between 0.5 and 5 eV, but rises to 71 μm² per μm³ by 5 eV. The sphere's plasmon needs ε₁ near −3.5 and a small ε₂.", "From 1.99 eV to 2.46 eV, ε₁ is negative for one polarisation and positive for another, and that is the widest of several such stretches. But to count as hyperbolic it has to be larger in size than ε₂ in both, and no such range is 0.05 eV wide. Within that stretch it comes nearest at 2.16 eV, where ε is 2.1 + 16i across c and −2.7 + 20i along c."]}, "run_times": {"this_property": ["r²SCAN single point with independent-particle optics (5 atoms, 490 k-points, 245-point k-mesh for the optics, 78 bands, k·p interpolation between the k-points): 39 s on 4 vCPUs (AMD EPYC)."]}}